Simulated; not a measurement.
{"title": "NH₃(g) + CH₃* → NH₂* + CH₄(g), at a surface Al atom next to Ga on otherwise H-covered GaN(0001)", "sort": "exchange with a surface group", "process": "epitaxy on GaN from the vapour, or its doping, pretreatment or contamination", "equation": "NH₃(g) + CH₃* → NH₂* + CH₄(g)", "surface": "H-covered GaN(0001): the face that ends in Ga. Three top atoms in four bear H, except at the reacting site. The site is two neighbouring top atoms (Al and Ga), of which the first bears CH₃ and the second H. The step takes place at the first of those two atoms. In the equation, * marks a group on the surface.", "molecules": ["ammonia"], "series": [{"series": "exchange with a surface group, as the site's atoms change (reaction: NH₃(g) + CH₃* → NH₂* + CH₄(g); crystal: GaN; face: (0001); cover of the other sites: H; other atom's group: H)", "what_changes": "the site's atoms", "here": "at a surface Al atom next to Ga, with one top atom in four uncovered"}], "method": {"slab": "The slab has 8 atomic layers, and was built at the bulk's r²SCAN+rVV10 lattice constants. Its lowest two layers are held, as is the underside's ending of H on three dangling bonds in four and BF₃ on the fourth. The top's reconstruction and cover were chosen, and weren't tested against others. For this record DFT relaxed all but the 45 held atoms of the slab's 129 (AlGa₄₇B₃CH₂₀N₄₈F₉), in a periodic cell of 11.01 by 11.01 Å at 120° (1.05 nm²) that is 27.5 Å high.", "dft": "Plane-wave PAW DFT in our DFT code, with a cutoff of 570 eV (around which the plane waves fade out), a 2×2 mesh of k-points shifted from Γ by 0.5 and 0.5 of a step, Gaussian smearing of 0.02 eV and a dipole correction. Each gas is one molecule in a box, at the same cutoff. Structures were converged on r²SCAN+rVV10's own forces, to 0.03 eV/Å unless a doubt says otherwise, by our optimiser, in which a learned potential only chooses the next point. Each energy is then a single point with a search for lower electronic states, magnetic ones included. The values in HSE06-D3(BJ), rev-vdW-DF2, RPBE and ωB97M-V are such single points on r²SCAN+rVV10's structures, and not those methods' own minima or saddles. RPBE has no dispersion term, so can put a state that dispersion binds, as it does a large adsorbed molecule, far too high.", "search": "Paths were searched with the potential PET-MAD (PET-MAD-S 1.6, learned from r²SCAN without spin), with D3(BJ) added. From 1 choice of reacting atoms it relaxed 96 poses with the bonds half made, tried to climb from 2 of them to saddles, and drove the bonds from 10 other starts, and found 12 paths, repeats included. One of the lowest paths was then tried in DFT. Each saddle has a negative curvature in DFT, and was followed down on both sides. A lower path, or another reaction altogether, may exist. Any barrier between the gas and the path's start wasn't searched for in DFT.", "zero_point_terms": "They are harmonic, from the vibrations of 12 atoms at and around the reacting bonds, with all the others held. Each is for r²SCAN+rVV10's own states, and needn't suit a method whose value is between others.", "warnings": "The optimiser's points go through the program's interface for dynamics, which can warn of a trajectory's energy whenever the search jumps to an unrelated structure. A real change of electronic state at a given structure shows against its single point, and is then listed as a doubt."}, "known_errors": ["This sort of step hasn't been checked against measurements. Where 17 of our saddles' energies from the gas were set against experiments, mostly for small molecules on silicon and metals, r²SCAN+rVV10 was off by 0.38 eV on average (70% of their mean size), and too low in 16. On the same structures the error was 0.30 eV (55%) in rev-vdW-DF2, 0.28 eV (51%) in RPBE.", "In 94 random steps of this kind, a second search with two to four times the tries found a path more than 0.1 eV lower, or one with no barrier, in 6, where barriers averaged 1.0 eV. Six slower ones hadn't ended, and neither search can find a mechanism that wasn't among its routes.", "On our structures, mostly of non-metals, VASP's single points repeated 133 of r²SCAN+rVV10's barriers to 0.008 eV on average (1% of their mean size), and 159 reaction energies to 0.012 eV (1%). A finer k-mesh moved such values by under 0.01 eV on average (under 1%), and by 0.17 eV at most.", "Energies are electronic ones, extrapolated to no smearing, with no zero-point, thermal or entropy terms and no spin–orbit coupling. They hold for this slab and coverage, and the slab's size wasn't varied for this case."], "reacting_bonds": {"site_and_mechanism": "the molecule's H atom bonds to the surface group's C atom, and the rest of the molecule stays on the surface", "bonds_to_form": ["H131–C126"], "bonds_to_break": ["N130–H131", "Al6–C126"], "pairs_that_the_search_drew_together": ["N130–Al6"]}, "outcome": "Two saddles were found on the path.", "values": [{"quantity": "barrier", "definition": "The energy of saddle 1 less that of the path's start. It's the path's largest rise from a minimum to a later saddle.", "eV": {"r²SCAN+rVV10": 1.21, "HSE06-D3(BJ)": 1.28, "rev-vdW-DF2": 1.18, "RPBE": 1.23, "ωB97M-V": 1.39}, "agreement": "The slab's 4 methods with dispersion span 0.21 eV, or 17% of r²SCAN+rVV10's value.", "zero_point_term_to_add_eV": {"r²SCAN+rVV10": -0.15}}, {"quantity": "saddle's energy from the gas", "definition": "The energy of saddle 1 less that of the reactants apart. It's negative where the saddle lies below the gas's level.", "eV": {"r²SCAN+rVV10": -0.79, "HSE06-D3(BJ)": -0.71, "rev-vdW-DF2": -0.59, "RPBE": 0.06, "ωB97M-V": -0.62}, "agreement": "The slab's 4 methods with dispersion agree on the sign, and span 0.20 eV, or 25% of r²SCAN+rVV10's value. RPBE, without dispersion, has the opposite sign to r²SCAN+rVV10.", "zero_point_term_to_add_eV": {"r²SCAN+rVV10": -0.01}}, {"quantity": "reverse barrier", "definition": "The energy of saddle 1 less that of the path's end. It's the largest such rise on the way back from the path's end.", "eV": {"r²SCAN+rVV10": 0.65, "HSE06-D3(BJ)": 0.66, "rev-vdW-DF2": 0.71, "RPBE": 0.83, "ωB97M-V": 0.8}, "agreement": "The slab's 4 methods with dispersion span 0.15 eV, or 23% of r²SCAN+rVV10's value.", "zero_point_term_to_add_eV": {"r²SCAN+rVV10": -0.1}}, {"quantity": "adsorption energy", "definition": "The energy of the path's start less that of the reactants apart. It's negative where the gas binds, before it reacts. Only places near the reacting sites were searched.", "eV": {"r²SCAN+rVV10": -2.01, "HSE06-D3(BJ)": -1.99, "rev-vdW-DF2": -1.77, "RPBE": -1.18, "ωB97M-V": -2.02}, "agreement": "The slab's 4 methods with dispersion agree on the sign, and span 0.25 eV, or 12% of r²SCAN+rVV10's value. RPBE, without dispersion, has the same sign as r²SCAN+rVV10.", "zero_point_term_to_add_eV": {"r²SCAN+rVV10": 0.15}}, {"quantity": "reaction energy", "definition": "The energy of the products apart less that of the reactants apart. It's negative where the step releases energy. The surface after was relaxed from this path's end, and may not be in its lowest form.", "eV": {"r²SCAN+rVV10": -1.13, "HSE06-D3(BJ)": -1.04, "rev-vdW-DF2": -1.06, "RPBE": -0.96, "ωB97M-V": -1.07}, "agreement": "The slab's 4 methods with dispersion agree on the sign, and span 0.09 eV, or 8% of r²SCAN+rVV10's value. RPBE, without dispersion, has the same sign as r²SCAN+rVV10.", "zero_point_term_to_add_eV": {"r²SCAN+rVV10": 0.06}}, {"quantity": "reaction energy before anything leaves", "definition": "The energy of the path's end less that of the reactants apart.", "eV": {"r²SCAN+rVV10": -1.44, "HSE06-D3(BJ)": -1.37, "rev-vdW-DF2": -1.3, "RPBE": -0.77, "ωB97M-V": -1.42}, "agreement": "The slab's 4 methods with dispersion agree on the sign, and span 0.14 eV, or 10% of r²SCAN+rVV10's value. RPBE, without dispersion, has the same sign as r²SCAN+rVV10.", "zero_point_term_to_add_eV": {"r²SCAN+rVV10": 0.09}}, {"quantity": "desorption energy of what leaves", "definition": "The energy of the products apart less that of the path's end. It includes the surface's relaxation afterwards, and no barrier to it was searched for.", "eV": {"r²SCAN+rVV10": 0.31, "HSE06-D3(BJ)": 0.33, "rev-vdW-DF2": 0.23, "RPBE": -0.19, "ωB97M-V": 0.36}, "agreement": "The slab's 4 methods with dispersion agree on the sign, and span 0.13 eV, or 42% of r²SCAN+rVV10's value. RPBE, without dispersion, has the opposite sign to r²SCAN+rVV10.", "zero_point_term_to_add_eV": {"r²SCAN+rVV10": -0.03}}], "rate_constants": {"about": "log₁₀ of rates in s⁻¹ over one saddle at one site, by harmonic transition-state theory. Each takes its method's energies, and r²SCAN+rVV10's quantum vibrations of the atoms that the zero-point terms cover, with those under 50 cm⁻¹ raised to that. The spread is that of the methods with dispersion. It isn't the whole error, since tunnelling, other paths, anharmonic motion and the other atoms' entropy are left out. None is given where a barrier is too low for the theory, or from a molecule that the method binds by under 3kT. They haven't been checked against measurements, and aren't rates of growth or etching.", "tables": [{"of": "From the gas over saddle 1. It's for a free site and an ideal gas at 1 Torr, and holds while adsorbed molecules mostly desorb again. None is given where they would mostly fill the site.", "rates": [{"celsius": 700, "log10_per_second": {"r²SCAN+rVV10": null, "HSE06-D3(BJ)": null, "rev-vdW-DF2": 4.9, "RPBE": 1.6, "ωB97M-V": null}}, {"celsius": 900, "log10_per_second": {"r²SCAN+rVV10": null, "HSE06-D3(BJ)": null, "rev-vdW-DF2": 4.5, "RPBE": 1.7, "ωB97M-V": 4.6}}, {"celsius": 1100, "log10_per_second": {"r²SCAN+rVV10": null, "HSE06-D3(BJ)": 4.6, "rev-vdW-DF2": 4.2, "RPBE": 1.8, "ωB97M-V": 4.3}}]}, {"of": "From the path's start over saddle 1. The molecule can desorb instead, so this doesn't rank gases by how readily they react.", "rates": [{"celsius": 700, "log10_per_second": {"r²SCAN+rVV10": 7.3, "HSE06-D3(BJ)": 6.9, "rev-vdW-DF2": 7.4, "RPBE": 7.2, "ωB97M-V": 6.3}, "spread_in_decades": 1.1}, {"celsius": 900, "log10_per_second": {"r²SCAN+rVV10": 8.2, "HSE06-D3(BJ)": 7.9, "rev-vdW-DF2": 8.4, "RPBE": 8.2, "ωB97M-V": 7.5}, "spread_in_decades": 0.9}, {"celsius": 1100, "log10_per_second": {"r²SCAN+rVV10": 8.9, "HSE06-D3(BJ)": 8.7, "rev-vdW-DF2": 9.1, "RPBE": 8.9, "ωB97M-V": 8.3}, "spread_in_decades": 0.8}]}, {"of": "Backwards from the path's end over saddle 1. The molecule can desorb instead, so this doesn't rank gases by how readily they react.", "rates": [{"celsius": 700, "log10_per_second": {"r²SCAN+rVV10": 8.5, "HSE06-D3(BJ)": 8.4, "rev-vdW-DF2": null, "RPBE": null, "ωB97M-V": 7.7}}, {"celsius": 900, "log10_per_second": {"r²SCAN+rVV10": null, "HSE06-D3(BJ)": 8.9, "rev-vdW-DF2": null, "RPBE": null, "ωB97M-V": 8.3}}]}]}, "states": {"about": "All of these are r²SCAN+rVV10's, unless a key names another method. An atom's number is its place in the cell, and a bonded neighbour is any atom within about 1.3 times the sum of the covalent radii, which at a saddle can be a mere contact. Energies count from the surface before the step, with any arriving gas far away. An imaginary wavenumber is from DFT's curvature along a direction that the optimiser's model gave, so its size is a lower limit. Stiff vibrations are the harmonic ones above 1300 cm⁻¹, of the atoms around the reacting bonds alone. A slab's gap and edges are those of the whole thin slab at its k-points, surface states and underside included, so they aren't the material's own. Those points omit Γ, so they can overstate even the slab's gap, and serve only to compare states. Where a molecule has no bound empty level, its LUMO is a state of its box. The dipole is the whole cell's, and is positive where its positive end is on top.", "in_order": [{"state": "the surface before the step", "is": "a minimum", "lengths_Å": {"Al6–C126": 1.96}, "stiff_vibrations_per_cm": [1437, 1440, 3004, 3064, 3097], "bonded_neighbours_Å": {"Al6": "N17 1.91, N20 1.93, N16 1.93, C126 1.96", "C126": "H129 1.09, H128 1.10, H127 1.10, Al6 1.96"}, "bader_charges_e": {"Al6": 2.46, "C126": -0.75}, "gap_eV": {"r²SCAN+rVV10": 3.21, "HSE06-D3(BJ)": 4.14}, "band_edges_from_the_vacuum_eV": {"r²SCAN+rVV10": {"highest_filled": -7.12, "lowest_empty": -3.91}, "HSE06-D3(BJ)": {"highest_filled": -7.67, "lowest_empty": -3.53}}, "dipole_e_Å": 0.63}, {"state": "the arriving gas", "is": "a molecule of NH₃", "lengths_Å": {"N130–H131": 1.01}, "stiff_vibrations_per_cm": [1670, 1670, 3475, 3593, 3595], "bonded_neighbours_Å": {"N130": "H133 1.01, H131 1.01, H132 1.01", "H131": "N130 1.01"}, "bader_charges_e": {"N130": -1.05, "H131": 0.35}, "homo_lumo_gap_eV": {"r²SCAN+rVV10": 6.24, "HSE06-D3(BJ)": 6.76}}, {"state": "the path's start", "is": "a minimum", "energy_eV": -2.01, "lengths_Å": {"H131–C126": 2.41, "N130–H131": 1.02, "Al6–C126": 1.98, "N130–Al6": 3.73}, "bonded_neighbours_Å": {"Al6": "N17 1.91, N16 1.92, N20 1.92, C126 1.98", "C126": "H129 1.09, H128 1.10, H127 1.10, Al6 1.98", "N130": "H133 1.02, H131 1.02, H132 1.02, Ga1 2.04", "H131": "N130 1.02"}, "bader_charges_e": {"Al6": 2.46, "C126": -0.73, "N130": -1.18, "H131": 0.44, "sum over the atoms from the gas": 0.13}, "gap_eV": {"r²SCAN+rVV10": 3.32, "HSE06-D3(BJ)": 4.22}, "dipole_e_Å": 1.1, "other_bonds_since_the_reactants": "Ga1–N130 formed"}, {"state": "saddle 1", "is": "a saddle", "energy_eV": -0.79, "lengths_Å": {"H131–C126": 1.28, "N130–H131": 1.52, "Al6–C126": 2.16, "N130–Al6": 3.3}, "angles_deg": {"N130–H131–C126": 163, "Al6–C126–H131": 74}, "imaginary_wavenumber_per_cm": 876, "bonded_neighbours_Å": {"Al6": "N16 1.86, N17 1.87, N20 1.90, C126 2.16", "C126": "H129 1.09, H128 1.09, H127 1.10, H131 1.28, Al6 2.16", "N130": "H132 1.02, H133 1.02, Ga1 1.91", "H131": "C126 1.28"}, "bader_charges_e": {"Al6": 2.49, "C126": -0.6, "N130": -1.26, "H131": 0.35}, "gap_eV": {"r²SCAN+rVV10": 3.31, "HSE06-D3(BJ)": 4.21}, "dipole_e_Å": 1.07, "other_bonds_since_the_reactants": "Ga1–N130 formed"}, {"state": "intermediate 1", "is": "a minimum", "energy_eV": -0.96, "lengths_Å": {"H131–C126": 1.12, "N130–H131": 2.1, "Al6–C126": 2.35, "N130–Al6": 3.59}, "other_bonds_since_the_reactants": "Ga1–N130 formed"}, {"state": "saddle 2", "is": "a saddle", "energy_eV": -0.8, "lengths_Å": {"H131–C126": 1.1, "N130–H131": 2.59, "Al6–C126": 3.16, "N130–Al6": 3.14}, "angles_deg": {"N130–H131–C126": 154, "Al6–C126–H131": 40}, "imaginary_wavenumber_per_cm": 66, "bonded_neighbours_Å": {"Al6": "N16 1.83, N17 1.83, N20 1.86", "C126": "H129 1.09, H128 1.09, H127 1.09, H131 1.10", "N130": "H132 1.01, H133 1.01, Ga1 1.87", "H131": "C126 1.10"}, "bader_charges_e": {"Al6": 2.45, "C126": -0.01, "N130": -1.3, "H131": -0.05}, "gap_eV": {"r²SCAN+rVV10": 3.13, "HSE06-D3(BJ)": 4.08}, "dipole_e_Å": 0.95, "other_bonds_since_the_reactants": "Ga1–N130 formed"}, {"state": "the path's end", "is": "a minimum", "energy_eV": -1.44, "lengths_Å": {"H131–C126": 1.09, "N130–H131": 3.68, "Al6–C126": 4.23, "N130–Al6": 1.99}, "bonded_neighbours_Å": {"Al6": "N16 1.87, N17 1.88, N20 1.94, N130 1.99", "C126": "H129 1.09, H128 1.09, H131 1.09, H127 1.10", "N130": "H132 1.02, H133 1.02, Al6 1.99, Ga1 2.15", "H131": "C126 1.09"}, "bader_charges_e": {"Al6": 2.49, "C126": -0.03, "N130": -1.47, "H131": -0.03}, "gap_eV": {"r²SCAN+rVV10": 3.32, "HSE06-D3(BJ)": 4.22}, "dipole_e_Å": 1.12, "other_bonds_since_the_reactants": "Ga1–N130 formed"}, {"state": "the surface after the step", "is": "a minimum", "lengths_Å": {"N130–Al6": 1.99}, "stiff_vibrations_per_cm": [1556, 3433, 3519], "bonded_neighbours_Å": {"Al6": "N16 1.87, N17 1.88, N20 1.94, N130 1.99", "N130": "H132 1.02, H133 1.02, Al6 1.99, Ga1 2.14"}, "bader_charges_e": {"Al6": 2.49, "N130": -1.47}, "gap_eV": {"r²SCAN+rVV10": 3.27, "HSE06-D3(BJ)": 4.16}, "band_edges_from_the_vacuum_eV": {"r²SCAN+rVV10": {"highest_filled": -6.64, "lowest_empty": -3.37}, "HSE06-D3(BJ)": {"highest_filled": -7.16, "lowest_empty": -3.0}}, "dipole_e_Å": 0.95, "other_bonds_since_the_reactants": "Ga1–N130 formed"}, {"state": "the leaving gas", "is": "a molecule of CH₄", "lengths_Å": {"H131–C126": 1.09}, "bonded_neighbours_Å": {"C126": "H131 1.09, H127 1.09, H129 1.09, H128 1.09", "H131": "C126 1.09"}, "bader_charges_e": {"C126": 0.02, "H131": 0.0}, "homo_lumo_gap_eV": {"r²SCAN+rVV10": 9.74, "HSE06-D3(BJ)": 10.18}}]}, "structures": {"about": "Positions in Å of the reacting groups and the atoms that hold them, with the vacuum along +z. The slab is periodic in its plane, so two bonded atoms may be printed a cell apart. The minima and saddles are r²SCAN+rVV10's.", "the path's start": "Ga1 3.67 0.01 16.29; Al6 3.66 3.18 16.45; N16 4.57 1.63 15.78; N17 1.87 3.18 15.77; N20 4.58 4.72 15.76; C126 3.67 3.28 18.43; H127 3.63 4.33 18.75; H128 2.79 2.81 18.89; H129 4.58 2.88 18.88; N130 3.65 -0.04 18.33; H131 3.71 0.90 18.72; H132 2.80 -0.49 18.66; H133 4.45 -0.58 18.67", "saddle 1": "Ga1 3.66 0.01 16.39; Al6 3.66 3.13 16.33; N16 4.59 1.63 15.74; N17 1.87 3.17 15.78; N20 4.57 4.71 15.79; C126 3.65 3.21 18.49; H127 3.25 4.17 18.13; H128 2.97 3.02 19.33; H129 4.65 3.39 18.87; N130 3.63 0.45 18.24; H131 3.59 1.97 18.18; H132 2.83 0.07 18.74; H133 4.46 0.17 18.75", "saddle 2": "Ga1 3.65 0.05 16.44; Al6 3.66 3.12 16.15; N16 4.61 1.63 15.70; N17 1.87 3.17 15.79; N20 4.57 4.71 15.80; C126 3.57 4.22 19.11; H127 3.40 5.11 18.51; H128 2.85 4.22 19.92; H129 4.59 4.23 19.49; N130 3.54 0.73 18.18; H131 3.41 3.29 18.55; H132 2.82 0.33 18.78; H133 4.41 0.71 18.71", "the path's end": "Ga1 3.65 0.18 16.34; Al6 3.65 2.99 16.33; N16 4.68 1.63 15.57; N17 1.86 3.15 15.77; N20 4.53 4.65 15.87; C126 3.68 6.27 19.01; H127 3.48 7.15 18.40; H128 2.99 6.31 19.85; H129 4.72 6.29 19.33; N130 3.52 1.71 17.85; H131 3.49 5.33 18.48; H132 2.75 1.71 18.51; H133 4.38 1.65 18.39"}, "run_times": ["relaxations with the learned potential PET-MAD and D3(BJ) (129 atoms): 31 s on 8 vCPUs (AMD EPYC).", "search for the step's paths with the learned potential PET-MAD and D3(BJ) (133 atoms): 1,575 s on 16 vCPUs (AMD EPYC).", "r²SCAN+rVV10 relaxation in our DFT code, with the learned potential PET-MAD choosing the steps, 3 runs (128 to 133 atoms): 91 to 227 s each on 16 vCPUs (AMD EPYC, Intel Xeon, Intel Xeon 6975P-C).", "r²SCAN+rVV10 single point in our DFT code, with a search for lower electronic states, 8 runs (128 to 133 atoms): 150 to 710 s each on 16 vCPUs (AMD EPYC, Intel Xeon).", "r²SCAN+rVV10 relaxation of a molecule in our DFT code, with the learned potential PET-MAD choosing the steps, 2 runs (4 to 5 atoms): 22 to 33 s each on 8 vCPUs (AMD EPYC, Intel Xeon).", "r²SCAN+rVV10 single point of a molecule in our DFT code, with a search for lower electronic states, 2 runs (4 to 5 atoms): 16 to 42 s each on 8 vCPUs (AMD EPYC, Intel Xeon).", "r²SCAN+rVV10 search for saddles and their ends in our DFT code, with the learned potential PET-MAD choosing the steps (133 atoms): 1,078 s on 16 vCPUs (AMD EPYC).", "rev-vdW-DF2 single point of a molecule in our DFT code, with a search for lower electronic states, 2 runs (4 to 5 atoms): 11 to 12 s each on 8 vCPUs (AMD EPYC).", "RPBE single point of a molecule in our DFT code, with a search for lower electronic states, 2 runs (4 to 5 atoms): 6 to 7 s each on 8 vCPUs (AMD EPYC).", "HSE06-D3(BJ) single point of a molecule in our DFT code, with a search for lower electronic states, 2 runs (4 to 5 atoms): 12 to 14 s each on 8 vCPUs (AMD EPYC).", "ωB97M-V single point of a molecule in our DFT code, with a search for lower electronic states, 2 runs (4 to 5 atoms): 30 to 110 s each on 8 vCPUs (AMD EPYC, Intel Xeon).", "rev-vdW-DF2 single point in our DFT code, with a search for lower electronic states (129 atoms): 269 s on 16 vCPUs (Intel Xeon).", "RPBE single point in our DFT code, with a search for lower electronic states (129 atoms): 335 s on 16 vCPUs (Intel Xeon).", "HSE06-D3(BJ) single point in our DFT code, with a search for lower electronic states (129 atoms): 737 s on 16 vCPUs (AMD EPYC).", "a run of our DFT code that needed more memory, 2 runs (128 to 129 atoms): 1,696 to 1,966 s each on 16 vCPUs (AMD EPYC).", "ωB97M-V single point in our DFT code, with a search for lower electronic states (129 atoms): 3,099 s on 32 vCPUs (AMD EPYC).", "rev-vdW-DF2 single points on 5 structures in our DFT code, with a search for lower electronic states (133 atoms): 626 s on 16 vCPUs (AMD EPYC).", "RPBE single points on 5 structures in our DFT code, with a search for lower electronic states (133 atoms): 812 s on 16 vCPUs (Intel Xeon).", "HSE06-D3(BJ) single points on 5 structures in our DFT code, with a search for lower electronic states (133 atoms): 5,387 s on 16 vCPUs (Intel Xeon).", "ωB97M-V single points on 5 structures in our DFT code, with a search for lower electronic states (133 atoms): 18,916 s on 32 vCPUs (Intel Xeon).", "r²SCAN+rVV10 force constants by finite differences in our DFT code, 6 runs (128 to 133 atoms): 1,495 to 3,523 s each on 16 vCPUs (AMD EPYC, Intel Xeon, Intel Xeon 6975P-C).", "r²SCAN+rVV10 force constants by finite differences in our DFT code, 2 runs (4 to 5 atoms): 49 to 67 s each on 8 vCPUs (AMD EPYC)."]}